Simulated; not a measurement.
{"formula": "Y6PdBr10", "space_group": "P-1", "property": "orbital make-up of the electronic states", "method": {"name": "r²SCAN+rVV10, with Löwdin's projections of the states", "program": "our DFT code", "known_error": "In our tests on 61 crystals, our DFT code and VASP agreed within 0.05 eV on a centre and 1 point on a share nine times in ten, but another choice of orbitals often changes a share by 10 to 60% of itself, and typically moves a centre by 0.1 eV, or by 0.3 for an early metal's d and 0.7 for a metal's p."}, "notes": ["Our DFT code projects the states on free atoms' orbitals, made orthogonal by Löwdin's method, and our own script averages over energy, so counts and shares are approximate.", "A shell's centre is the mean energy of the middle 80% of its filled states, over all its element's atoms, and its marks are the means around their 10% and 90% points. Its count includes its share of the bonds, so a formally empty shell has one too.", "Energies are from the valence-band top, and states are counted down to −12 eV, or −17 for Y 4d and Br 4p. A shell may have gaps between its marks, so its centre is a mean and needn't be a level. Weight in a distant band can pull a mark far out, and the centre too.", "The shares of the highest filled and the lowest empty state are means over any states that are degenerate with them. Those within 0.3 eV can differ, since a flatter band nearby can outweigh that state.", "The rest of the states lies in shells that aren't named, such as most elements' outer s, or in no orbital, as between the atoms. Most metals' empty p shells aren't projected on, so their neighbours' counts and shares take in part of that weight.", "The d shell of Y is wide enough to take in part of the neighbours' states, so its weight in the filled states can be too high.", "These states are calculated without spin–orbit coupling, which would split Br 4p."], "caution": "The crystal's structure or ground state is in some doubt; see the notes after the results.", "structure": {"cell": {"a": 7.213, "b": 9.058, "c": 9.062, "alpha": 108.76, "beta": 97.17, "gamma": 106.13}, "sites": [["Y", "2i", 0.0227, 0.6912, 0.9009], ["Y", "2i", 0.1254, 0.0423, 0.7455], ["Y", "2i", 0.3742, 0.1437, 0.1847], ["Pd", "1a", 0, 0, 0], ["Br", "2i", 0.0898, 0.371, 0.8206], ["Br", "2i", 0.2016, 0.7288, 0.637], ["Br", "2i", 0.2673, 0.084, 0.4645], ["Br", "2i", 0.373, 0.4702, 0.2781], ["Br", "2i", 0.4479, 0.8182, 0.0881]], "relaxed_in": "r²SCAN+rVV10", "starting_structure": "a calculated one from the Materials Project"}, "values": {"filled_shells": {"Y 4d": {"electrons_per_atom": 1.8, "centre_eV": -3.1, "lower_mark_eV": -6.2, "upper_mark_eV": -0.2}, "Pd 4d": {"electrons_per_atom": 8.9, "centre_eV": -4.02, "lower_mark_eV": -4.4, "upper_mark_eV": -3.9}, "Br 4p": {"electrons_per_atom": 5.4, "centre_eV": -5.28, "lower_mark_eV": -6.4, "upper_mark_eV": -4.2}}, "shares_within_0.3_eV_of_the_valence_band_top_percent": {"Y 4d": 73, "Br 4p": 8, "the rest": 19}, "shares_within_0.3_eV_of_the_conduction_band_bottom_percent": {"Y 4d": 80, "Pd 4d": 9, "Br 4p": 5, "the rest": 6}, "shares_of_the_highest_filled_state_percent": {"Y 4d": 70, "Br 4p": 10, "the rest": 20}, "shares_of_the_lowest_empty_state_percent": {"Y 4d": 80, "Pd 4d": 12, "Br 4p": 3, "the rest": 5}}, "ground_state": {"method": "r²SCAN+rVV10", "program": "our DFT code", "energy_above_hull_meV_per_atom": 14, "magnetic_order": "none"}, "notes_on_the_results": {"notes": ["The remaining notes are on the crystal's structure and ground state.", "In r²SCAN+rVV10, a gap as narrow as this crystal's is often half the real one, or less."]}, "run_times": {"this_property": ["Our DFT code, r²SCAN+rVV10 single point with density of states (17 atoms, 80 k-points, 441-point k-mesh for the density of states): 90 s on 16 vCPUs (AMD EPYC)."]}}